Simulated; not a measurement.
{"formula": "Sr2CuPdO4", "space_group": "P4/mmm", "property": "relaxed structure and formation energy", "method": {"name": "r²SCAN", "program": "dft", "known_error": "On oxides and halides in our tests, it missed measured formation enthalpies by 0.07 eV per atom and volumes by 1% on average. Its competing phases and elements may have used any of our builds. Put on one zero, their energies agreed within 0.13 meV per atom in nine of ten, but about one magnetic run in fifty ended in another state."}, "notes": ["A learned potential took the relaxation's first steps, and DFT finished it. No distortion of lower symmetry was looked for, except any that an order of spins or orbitals brings, so the crystal may be unstable against one.", "The hull is built from a list of measured and predicted phases of these elements, in the same method. Most of those were relaxed by a learned potential and then loosely by DFT, which in a few left the potential's cell as it was.", "In our tests the cohesive energies of 22 transition metals missed by 0.4 eV per atom on average, and a compound carries its elements' errors in proportion.", "Our list of phases has no other structure of this formula, so none was compared.", "r²SCAN binds monovalent Cu in oxides too weakly against divalent Cu and the metal, by about 0.1 eV for each Cu atom in our test against measurement. So it makes Cu₂O unstable against CuO and Cu, though the real one is stable.", "Without a U, r²SCAN can turn an insulating oxide or halide with moments into a metal.", "r²SCAN can give a metal moments that are too large, or that the real one lacks, and can choose the wrong order."], "caution": "Some of these results are doubtful; see the notes after them.", "values": {"formation_energy_eV_per_atom": -1.879, "energy_above_hull_meV_per_atom": 39, "cohesive_energy_eV_per_atom": 4.75, "band_gap_eV": 0.0, "states_at_fermi_level_per_eV_per_atom": 0.06, "unenhanced_sommerfeld_coefficient_mJ_per_K2_per_mol_of_atoms": 0.15, "density_g_per_cm3": 6.24, "volume_Å3_per_atom": 13.6, "magnetic_order": "antiferromagnetic", "kind_of_order_is_decided_in_this_method": true, "net_moment_μB_per_formula_unit": 0.0, "dimensions_of_bonding": 3, "is_polar": false, "nearest_neighbours_Å": {"Cu–O": 1.93, "Pd–O": 2.05, "Sr–O": 2.63}, "neighbours": {"Sr": "8 O at 2.63 Å [distorted SrO₈ cube]", "Cu": "4 O at 1.93 Å [CuO₄ square]", "Pd": "4 O at 2.05 Å [PdO₄ square]", "O": "1 Cu at 1.93 Å, 1 Pd at 2.05 Å (Cu–O–Pd 180°) and 4 Sr at 2.63 Å"}, "shortest_distances_of_other_pairs_Å": {"Sr–Cu": 3.3, "Sr–Pd": 3.3, "Sr–Sr": 3.44, "Cu–Cu": 3.44, "Pd–Pd": 3.44, "Cu–Pd": 3.98}, "lowest_mixture_of_other_formulas": [{"formula": "Sr2CuO3", "space_group": "Immm", "share_of_atoms": 0.5, "formation_energy_eV_per_atom": -2.317, "structure_is_from": "the Materials Project"}, {"formula": "SrPd3O4", "space_group": "Pm-3n", "share_of_atoms": 0.333, "formation_energy_eV_per_atom": -1.309, "structure_is_from": "the Materials Project"}, {"formula": "SrCuO2", "space_group": "Cmcm", "share_of_atoms": 0.167, "formation_energy_eV_per_atom": -1.941, "structure_is_from": "the Materials Project"}], "energy_above_that_mixture_meV_per_atom": 39}, "structure": {"cell": {"a": 5.622, "c": 3.443}, "sites": [["Sr", "2e", 0, 0.5, 0.5], ["Cu", "1a", 0, 0, 0], ["Pd", "1c", 0.5, 0.5, 0], ["O", "4j", 0.2423, 0.2423, 0]], "relaxed_in": "r²SCAN", "before_relaxation": {"source": "a calculated one, made by putting other elements into a structure from the Materials Project or the Crystallography Open Database and relaxing it with the learned potential PET-OMat", "space_group": "P4/mmm", "cell": {"a": 5.685, "c": 3.476}, "sites": [["Sr", "2e", 0, 0.5, 0.5], ["Cu", "1a", 0, 0, 0], ["Pd", "1c", 0.5, 0.5, 0], ["O", "4j", 0.243, 0.243, 0]]}}, "notes_on_the_results": {"notes": ["The states at the Fermi level are averaged over about 0.1 eV. Its bands overlap so little that this average may be what gives it most of them, so they and the Sommerfeld coefficient are only rough.", "Through its 8 O, Sr shares faces with 2 Sr, edges with 4 Sr, 4 Cu and 4 Pd, and corners with 8 Sr. Through its 4 O, Cu shares edges with 8 Sr, and corners with 4 Pd. Through its 4 O, Pd shares edges with 8 Sr, and corners with 4 Cu.", "The formation energy is relative to fcc Sr (ferromagnetic in r²SCAN, unlike the real metal; the moments lower that metal by about 8 meV per Sr atom), fcc Cu, fcc Pd (ferromagnetic in r²SCAN, unlike the real metal; the moments lower that metal by about 10 meV per Pd atom) and O₂ molecules.", "Any gap is under 0.05 eV, as the valence and conduction bands touch or nearly do. They are at most 0.01 eV apart."]}, "run_times": {"relaxation_and_ground_state": ["r²SCAN single point, 14 runs: from 6 s (8 atoms, 250 k-points, light settings) to 22 s (8 atoms, 1,024 k-points, spin-polarised) on 4 vCPUs (AMD EPYC), summing to 2.9 min.", "r²SCAN single point, 5 runs (spin-polarised): from 12 s (16 atoms, 160 k-points, light settings) to 58 s (32 atoms, 256 k-points) on 16 vCPUs (AMD EPYC), summing to 2.5 min.", "r²SCAN relaxation, 4 runs (spin-polarised, 5 steps): from 10 s (8 atoms, 350 k-points) to 44 s (16 atoms, 512 k-points) on 16 vCPUs (AMD EPYC), summing to 1.8 min.", "r²SCAN single point with band energies, 2 runs (32 atoms, 256 k-points, spin-polarised): 65 s (bands at 21 k-points) and 1.8 min (bands at 103 k-points) on 16 vCPUs (AMD EPYC).", "Together these used 2.1 vCPU-hours."]}}